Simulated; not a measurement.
{"property": "how strain changes a hop's barrier", "host": "zircon-type HfSiO4", "formula": "HfSiO4", "defect": "an interstitial Au", "symbol": "Au_i", "method": "Plane-wave PAW DFT, in a supercell of 180 sites with one k-point away from Γ, Gaussian smearing of 0.01 eV and no symmetry, at 0 K and without vibrations, dispersion or spin–orbit coupling. The starts are the lowest form and the highest saddle of the lowest path for long-range travel that a search with elastic bands had found in r²SCAN, without strain and with an older build. r²SCAN relaxed the atoms to 0.005 eV/Å without strain, and to 0.01 at each strain of the series. The saddle, to twice those forces, came from a minimum-mode search that tested its curvature and order once but not its ends, and was mostly followed by relaxations across that mode and our own Newton steps along it. HSE06 and PBEsol each moved the atoms again, without strain. Each method has its own lattice and elastic constants, and its cutoff's middle is 570 eV in r²SCAN, 510 eV in HSE06 and 510 eV in PBEsol. Each relaxed cell was searched for lower electronic states. A strained one starts from the unstrained structure and magnetic order, so another form may come lower under strain. Dipoles come from the stress less the perfect supercell's, averaged over the defect's own symmetry. Charged formation energies have Kumagai and Oba's correction, with r²SCAN's static permittivity and its slope in the strain. Their dipoles take the band edge's own slope, in place of the program's estimated offset. A barrier is a plain difference of energies.", "known_error": "This kind missed its check against measurements. The main methods missed five measured migration volumes, all small, by 93% of their mean size on average. Only one was in a host with a gap, germanium, where r²SCAN has the right sign but over twice the size. No saddle's anisotropy was checked. A migration volume can depend on the supercell's size, mostly in oxides and Ge. In r²SCAN a larger supercell changed 13 of 77 migration volumes by over 10% and 0.5 Å³, with a median of 19% among those. Ten of them were among the 32 in oxides, and two among the five in Ge.", "definitions": "Strain and stress are positive in tension. The conventional cell's a lies along x and its b in the plane of x and y, and tensors are listed as xx, yy, zz, yz, xz and xy. The elastic dipole is minus the formation energy's slope in the strain, with the atoms' chemical potentials fixed. The relaxation volume is that energy's slope in the pressure, where 1 Å³ is 6.24 meV/GPa. It's the crystal's change of volume at a fixed number of sites. An atom's listed neighbours are only its nearest, and may leave out bonds that are over about a tenth longer. A charged defect's values depend on where its electrons go, and have the Fermi level tied to the valence band's top unless they name the conduction band. Where a strain splits either edge, dipoles and slopes take its mean. The barrier is the saddle's energy over the lowest form's, which needn't lie beside it, and leaves out the defect's formation. The migration dipole is the saddle's less the mean over the lowest form's orientations, and a positive migration volume means that pressure raises the barrier. Under biaxial strain the crystal is a film on the named plane with a free face, and under uniaxial stress a bar along the named direction with free sides, both by linear elasticity. Slopes are for the printed orientation under each equivalent plane or direction. The series takes at each sign the one that lowers the energy most, as if the defect could turn, and does so for the form and the saddle separately, so it gives the easiest copy of this hop, which needn't be enough for long-range travel. The barrier's slopes hold only while a strain splits the lowest form's orientations by less than kT.", "notes": ["Another path's top lay within 0.15 eV of this saddle, and could come lower under strain.", "This charge needn't be the stable one at a given Fermi level.", "Without strain, one such path runs only along one line, or any equivalent one, and the search found none as low that spreads further."], "host_crystal": {"space_group": "I4_1/amd", "a_b_c_Å": {"r²SCAN": [6.581, 6.581, 5.971], "HSE06": [6.591, 6.591, 5.958], "PBEsol": [6.582, 6.582, 5.965]}, "volume_per_atom_Å3": {"r²SCAN": 10.78, "HSE06": 10.78, "PBEsol": 10.77}, "bulk_modulus_GPa": {"r²SCAN": 235, "HSE06": 231, "PBEsol": 226}, "elastic_constants_in_r²SCAN_GPa": {"C11": 448, "C12": 69, "C13": 156, "C33": 501, "C44": 117, "C66": 53}, "band_gap_eV": {"r²SCAN": 5.99, "HSE06": 7.24, "PBEsol": 5.37}, "gap_under_pressure_meV_per_GPa": {"r²SCAN": 24.8, "HSE06": 24.6, "PBEsol": 22.8}}, "lowest_form": {"charge": -1, "net_spin_μB": 0, "structure_in_r²SCAN": {"point_group_within_0.1_Å": "1", "in_words": "One Au lies between the sites, with 1 Si at 2.24 Å, 5 O at 2.35 to 2.64 Å, 1 Hf at 2.52 Å and 2 Hf at 2.90 to 3.00 Å. One O lies between the sites, with 2 Si at 1.74 to 1.78 Å and 1 Hf at 2.30 Å. A site of O, which in the perfect crystal has 3 neighbours at a mean 2.00 Å, is empty, with 1 Si at 1.64 Å and 2 Hf at 2.26 to 2.33 Å from its middle. The host's other largest moves are O by 0.55 Å and O by 0.32 Å.", "nearest_atoms_Å": ["O 0.46 1.31 0.11", "Au -0.37 -1.25 -0.16", "Si 1.16 0.16 -0.99", "Si 1.06 2.95 0.45", "O 1.59 2.11 1.82", "Hf 1.17 0.07 1.91", "Hf -2.36 0.12 0.53", "O -0.04 -3.54 -0.58", "O -2.32 -2.15 0.87", "O -2.47 -1.35 -1.55", "O 1.30 -2.23 1.58", "O 1.34 -1.19 -2.17", "Hf -2.26 -3.41 -1.05"]}, "Bader_charges_and_volumes_in_r²SCAN": "Au -0.61 e and 19.5 Å³; O -1.59 e and 11.4 Å³; the perfect host's Hf +2.81 e and 9.4 Å³; the perfect host's O -1.53 e and 13.1 Å³; the perfect host's Si +3.32 e and 2.8 Å³", "elastic_dipole_eV": {"r²SCAN": [26.2, 18.3, 21.7, -2.1, 0.4, -0.9], "HSE06": [26.1, 18.2, 21.6, -2.1, 0.4, -0.9], "PBEsol": [23.4, 15.7, 19.5, -2.5, 0.4, -1.0]}, "relaxation_volume_Å3": {"r²SCAN": 15.1, "HSE06": 15.3, "PBEsol": 13.8}, "relaxation_volume_with_the_Fermi_level_at_the_conduction_band_Å3": {"r²SCAN": 11.1, "HSE06": 11.3, "PBEsol": 10.2}}, "saddle": {"charge": -1, "net_spin_μB": 0, "structure_in_r²SCAN": {"point_group_within_0.1_Å": "2", "in_words": "One Au lies between the sites, with 2 O at 2.38 Å, 2 Si at 2.55 to 2.56 Å, 4 O at 2.56 to 2.67 Å, 2 Hf at 2.57 to 2.58 Å and 2 Hf at 3.26 Å. One O has 1 Si at 1.65 Å and 1 Hf at 2.18 Å, and lies 0.65 Å from a site of O, which in the perfect crystal has 3 neighbours at a mean 2.00 Å. The host's other largest moves are O by 0.65 Å, O by 0.54 Å and O by 0.54 Å.", "nearest_atoms_Å": ["O 0.32 -1.13 -0.20", "Au -0.32 1.13 0.20", "Si 1.40 -0.61 0.95", "Hf 1.35 -0.57 -2.03", "O 0.32 3.38 0.59", "Hf -2.10 -0.58 -0.58", "Si 1.39 2.85 -0.55", "O -2.50 0.72 1.48", "O -2.50 1.53 -1.10", "Hf -2.09 2.83 0.97", "O 1.51 1.62 -1.68", "O 1.51 0.63 2.07", "Hf 1.35 2.82 2.42"]}, "Bader_charges_and_volumes_in_r²SCAN": "Au -0.53 e and 19.5 Å³; O -1.48 e and 11.5 Å³", "elastic_dipole_eV": {"r²SCAN": [28.5, 20.3, 19.4, 2.1, 0.0, 0.0], "HSE06": [32.1, 19.4, 19.4, 1.4, 0.0, 0.0], "PBEsol": [21.4, 19.2, 17.4, 1.7, 0.0, 0.0]}, "relaxation_volume_Å3": {"r²SCAN": 15.9, "HSE06": 16.9, "PBEsol": 13.9}, "relaxation_volume_with_the_Fermi_level_at_the_conduction_band_Å3": {"r²SCAN": 11.9, "HSE06": 13.0, "PBEsol": 10.2}}, "hop": {"largest_moves_between_its_ends": "Au by (0.3, -0.3, 1.5) Å", "barrier_eV": {"r²SCAN": 0.39, "HSE06": 0.49, "PBEsol": 0.37}, "migration_dipole_eV": {"r²SCAN": [6.2, -1.9, -2.3, 2.1, 0.0, 0.0], "HSE06": [10.0, -2.7, -2.2, 1.4, 0.0, 0.0], "PBEsol": [1.8, -0.4, -2.2, 1.7, 0.0, 0.0]}, "migration_volume_Å3": {"r²SCAN": 0.8, "HSE06": 1.6, "PBEsol": 0.0}, "slopes_of_the_barrier": {"meV_per_%_of_biaxial_strain": {"(0 0 1)": {"r²SCAN": -57, "HSE06": -85, "PBEsol": -27}}, "meV_per_%_of_strain_under_uniaxial_stress": {"[1 0 0]": {"r²SCAN": -70, "HSE06": -107, "PBEsol": -24}, "[0 1 0]": {"r²SCAN": 16, "HSE06": 26, "PBEsol": -1}}}, "classical_rates_with_an_assumed_prefactor_of_1e13_per_s": {"at_400_°C": {"log10_of_hops_per_s": {"r²SCAN": 10.1, "HSE06": 9.3, "PBEsol": 10.2}, "factor_at_1_GPa_of_pressure": {"r²SCAN": 0.92, "HSE06": 0.84, "PBEsol": 1.0}, "range_of_the_methods_in_decades": 0.9}}}, "agreement_of_the_methods": "Each of the defect's volumes and slopes has 3 methods. Of the 8 that aren't close to zero, they differ on the sign of 1 (the uniaxial slope for the barrier on [0 1 0]), and their range is a median 45% of the largest size.", "series_in_r²SCAN": {"hydrostatic_pressure": {"volume_change_%": [-1.5, 0.0, 1.5], "pressure_GPa": [3.67, 0.0, -3.39], "lowest_form": {"mean_distance_from_Au_to_its_1_nearest_Si_Å": [2.232, 2.242, 2.254]}, "saddle": {"mean_distance_from_Au_to_its_4_nearest_O_Å": [2.464, 2.469, 2.473]}, "barrier_eV": [0.4, 0.386, 0.365]}, "biaxial_strain_on_(0 0 1)": {"strain_%": [-2.0, -1.0, 0.0, 1.0, 2.0], "stress_GPa": [-9.27, -4.41, 0.0, 3.98, 7.53], "volume_change_per_unit_strain": 1.38, "lowest_form": {"mean_distance_from_Au_to_its_1_nearest_Si_Å": [2.221, 2.232, 2.242, 2.255, 2.268]}, "saddle": {"mean_distance_from_Au_to_its_4_nearest_O_Å": [2.454, 2.46, 2.469, 2.476, 2.483]}, "barrier_eV": [0.462, 0.431, 0.386, 0.315, 0.219]}, "uniaxial_stress_along_[1 0 0]_unless_another_is_named": {"strain_%": [-1.0, 0.0, 1.0], "stress_GPa": [-4.13, 0.0, 3.83], "volume_change_per_unit_strain": 0.65, "lowest_form": {"direction": ["[0 1 0]", null, "[1 0 0]"], "mean_distance_from_Au_to_its_1_nearest_Si_Å": [2.239, 2.242, 2.25]}, "saddle": {"direction": ["[0 1 0]", null, "[1 0 0]"], "mean_distance_from_Au_to_its_4_nearest_O_Å": [2.468, 2.469, 2.474]}, "barrier_eV": [0.411, 0.386, 0.332]}}, "run_times": ["r²SCAN relaxation and search for lower states of the perfect supercell, in the DFT code (180 atoms): 201 s on 16 vCPUs (AMD EPYC).", "r²SCAN relaxation and search for lower states, in the DFT code (181 atoms): 524 s on 16 vCPUs (Intel Xeon Platinum 8488C).", "r²SCAN relaxations and searches for lower states under strain of the perfect supercell, in the DFT code, 4 runs (180 atoms): 239 to 641 s each on 16 vCPUs (AMD EPYC).", "r²SCAN relaxations and searches for lower states under strain, in the DFT code (181 atoms): 2,039 s on 16 vCPUs (Intel Xeon 6975P-C).", "r²SCAN saddle search and search for lower states, in the DFT code (181 atoms): 1,389 s on 16 vCPUs (Intel Xeon 6975P-C).", "r²SCAN saddle searches and searches for lower states under strain, in the DFT code (181 atoms): 2,870 s on 16 vCPUs (AMD EPYC 9755).", "HSE06 relaxation and search for lower states of the perfect supercell, in the DFT code (180 atoms): 38 s on one H200.", "HSE06 relaxation and search for lower states, in the DFT code (181 atoms): 45 s on one H100.", "HSE06 saddle search and search for lower states, in the DFT code (181 atoms): 46 s on one H100.", "PBEsol relaxation and search for lower states of the perfect supercell, in the DFT code (180 atoms): 111 s on 8 vCPUs (AMD EPYC).", "PBEsol relaxation and search for lower states, in the DFT code (181 atoms): 191 s on 8 vCPUs (AMD EPYC 9755).", "PBEsol saddle search and search for lower states, in the DFT code (181 atoms): 261 s on 8 vCPUs (AMD EPYC 9755)."]}